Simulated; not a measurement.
{"formula": "Sr2CaBN3", "space_group": "P4/mmm", "property": "phonon spectrum", "method": {"name": "harmonic phonons by finite displacements in r²SCAN", "program": "The DFT code for the forces and phonopy 4.13 for the interpolation, with our own scripts for the force constants and sums", "known_error": "In our tests of r²SCAN on insulators without moments, the highest optical frequency at Γ, without any longitudinal shift, was typically 1.3% from the measured one (91 crystals) and the entropy at 298 K 1.2% (62), with nine in ten within about 6 and 4%, but one soft polar mode was 30% too low."}, "notes": ["The force constants are from frozen waves at 12 distinct wavevectors, on a superlattice that is at least 14 Å across.", "The LO–TO splitting is from Born charges and ε∞ found by perturbation theory with r²SCAN.", "The optical frequencies at Γ are without the shift of the longitudinal modes.", "The sums over the modes are given whether or not the crystal survives to each temperature, and leave out anharmonicity and thermal expansion.", "An instability between the calculated wavevectors could be missed, as could a weak one to a uniform strain.", "The Debye temperature is that of a Debye spectrum with the same mean frequency, and can lie far from the usual one, which rests on the sound waves.", "The dispersion's lines are in the reciprocal axes of the conventional cell, and run from Γ up to the wave that doubles the primitive cell. A point with * is interpolated, which is least sure for the lowest branches, and can make a real mode imaginary. At ζ = 0 the longitudinal modes have their shift for that direction.", "The remaining notes are on the crystal's structure and ground state.", "The gap in r²SCAN is typically 20 to 30% too narrow, by our tests."], "values": {"has_imaginary_modes": false, "highest_frequency_cm-1": 1754, "optical_frequencies_at_gamma_cm-1": [56, 56, 73, 73, 105, 150, 150, 212, 236, 258, 258, 261, 261, 507, 610, 610, 1024, 1712], "highest_longitudinal_frequency_at_gamma_cm-1": 1753, "frequencies_at_zone_boundary_cm-1": {"Z": [23, 23, 52, 52, 67, 67, 90, 111, 150, 150, 215, 258, 258, 261, 261, 264, 592, 611, 611, 1024, 1754], "X": [43, 103, 114, 117, 124, 144, 159, 163, 190, 222, 250, 265, 276, 342, 359, 379, 493, 611, 620, 1024, 1657], "M": [69, 84, 114, 114, 155, 155, 156, 156, 179, 191, 289, 289, 306, 306, 329, 329, 448, 616, 616, 1022, 1656], "R": [105, 112, 119, 124, 124, 125, 131, 143, 174, 240, 251, 264, 277, 322, 381, 387, 493, 611, 622, 1024, 1657], "A": [111, 116, 116, 135, 151, 152, 152, 157, 157, 171, 290, 290, 303, 303, 331, 331, 465, 616, 616, 1021, 1656]}, "dispersion_cm-1": {"(ζ, 0, 0)": {"ζ = 0": [0, 0, 0, 56, 73, 73, 105, 149, 150, 190, 212, 236, 258, 261, 261, 399, 507, 610, 620, 1024, 1712], "ζ = 1/8*": [25, 41, 70, 73, 74, 82, 122, 149, 161, 203, 231, 237, 259, 263, 278, 399, 505, 610, 620, 1024, 1703], "ζ = 1/4": [54, 67, 76, 98, 105, 129, 146, 152, 164, 223, 224, 261, 268, 298, 310, 396, 500, 611, 620, 1024, 1682], "ζ = 3/8*": [49, 89, 102, 110, 125, 143, 160, 165, 172, 220, 244, 264, 274, 334, 341, 388, 495, 611, 620, 1024, 1664], "ζ = 1/2": [43, 103, 114, 117, 124, 144, 159, 163, 190, 222, 250, 265, 276, 342, 359, 379, 493, 611, 620, 1024, 1657]}, "(ζ, ζ, 0)": {"ζ = 0": [0, 0, 0, 56, 73, 73, 105, 149, 150, 190, 212, 236, 258, 261, 261, 399, 507, 610, 620, 1024, 1712], "ζ = 1/8*": [38, 54, 71, 92, 93, 110, 130, 149, 180, 200, 228, 252, 266, 271, 284, 393, 502, 611, 619, 1024, 1695], "ζ = 1/4": [58, 76, 88, 124, 137, 142, 150, 155, 196, 216, 256, 278, 289, 299, 313, 375, 487, 613, 618, 1023, 1669], "ζ = 3/8*": [56, 88, 107, 133, 148, 149, 155, 164, 182, 201, 285, 296, 302, 313, 313, 347, 462, 615, 616, 1022, 1657], "ζ = 1/2": [69, 84, 114, 114, 155, 155, 156, 156, 179, 191, 289, 289, 306, 306, 329, 329, 448, 616, 616, 1022, 1656]}, "(0, 0, ζ)": {"ζ = 0": [0, 0, 0, 56, 56, 73, 73, 150, 150, 159, 212, 250, 258, 258, 261, 261, 593, 610, 610, 1024, 1753], "ζ = 1/8*": [8, 8, 26, 55, 55, 72, 72, 150, 150, 154, 213, 252, 258, 258, 261, 261, 593, 610, 610, 1024, 1753], "ζ = 1/4*": [16, 16, 51, 54, 54, 70, 70, 141, 150, 150, 214, 257, 258, 258, 261, 261, 593, 610, 610, 1024, 1754], "ζ = 3/8*": [21, 21, 53, 53, 68, 68, 75, 124, 150, 150, 215, 258, 258, 261, 261, 262, 593, 611, 611, 1024, 1754], "ζ = 1/2": [23, 23, 52, 52, 67, 67, 90, 111, 150, 150, 215, 258, 258, 261, 261, 264, 592, 611, 611, 1024, 1754]}}, "density_of_states": {"bin_width_cm-1": 100, "percent_of_modes": [12, 32, 20, 12, 3, 2, 10, 0, 0, 0, 5, 0, 0, 0, 0, 0, 4, 1]}, "mean_frequency_cm-1": 359, "mean_frequency_by_element_cm-1": {"Sr": 145, "Ca": 166, "B": 759, "N": 432}, "debye_temperature_of_the_mean_frequency_K": 689, "widest_gap_cm-1": 632, "branch_groups": [{"branches": 16, "range_cm-1": [0, 399], "kinetic_energy_percent": {"N": 39, "Sr": 37, "Ca": 19}}, {"branches": 1, "range_cm-1": [448, 593], "kinetic_energy_percent": {"N": 90}}, {"branches": 2, "range_cm-1": [610, 622], "kinetic_energy_percent": {"B": 69, "N": 31}}, {"branches": 1, "range_cm-1": [1021, 1024], "kinetic_energy_percent": {"N": 100}}, {"branches": 1, "range_cm-1": [1656, 1754], "kinetic_energy_percent": {"B": 72, "N": 28}}], "zero_point_energy_meV_per_atom": 66.8, "vibrational_free_energy_meV_per_atom": {"50 K": 66, "100 K": 64, "200 K": 51, "298 K": 30, "600 K": -72, "1000 K": -262}, "vibrational_entropy_J_per_K_mol_atoms": {"50 K": 2.1, "100 K": 7.4, "200 K": 17.1, "298 K": 24.4, "600 K": 39.3, "1000 K": 51.3}, "isochoric_heat_capacity_J_per_K_mol_atoms": {"50 K": 4.7, "100 K": 10.8, "200 K": 16.9, "298 K": 19.6, "600 K": 22.7, "1000 K": 24.0}, "isochoric_specific_heat_at_298_K_J_per_g_K": 0.512, "mean_on_site_force_constant_N_per_m": {"Sr": 132, "Ca": 78, "B": 554, "N": 251}, "rms_displacement_along_one_axis_at_298_K_Å": {"Sr": 0.086, "Ca": 0.115, "B": 0.111, "N": 0.122}, "rms_displacement_along_one_axis_at_0_K_Å": {"Sr": 0.04, "Ca": 0.056, "B": 0.064, "N": 0.069}, "rms_displacement_by_axis_at_298_K_Å": {"Sr": {"c": 0.088, "perpendicular to c": 0.086}, "Ca": {"c": 0.131, "perpendicular to c": 0.107}, "B": {"c": 0.153, "perpendicular to c": 0.082}, "N": {"c": 0.137, "perpendicular to c": 0.114}}}, "structure": {"cell": {"a": 3.716, "c": 8.379}, "sites": [["Sr", "2g", 0, 0, 0.2849], ["Ca", "1c", 0.5, 0.5, 0], ["B", "1d", 0.5, 0.5, 0.5], ["N", "1a", 0, 0, 0], ["N", "2h", 0.5, 0.5, 0.3392]], "relaxed_in": "r²SCAN", "starting_structure": "a calculated one, made by putting other elements into a structure from the Materials Project or the Crystallography Open Database and relaxing it with the learned potential PET-OMat"}, "ground_state": {"method": "r²SCAN", "program": "dft", "energy_above_hull_meV_per_atom": 18, "magnetic_order": "none"}, "notes_on_the_results": {"notes": ["The zone's boundary is listed only where a wave doubles the cell. The softest mode there has 66% of its kinetic energy on Sr, 19% on N and 15% on Ca, and moves the atoms mostly perpendicular to c. N moves furthest."]}, "run_times": {"this_property": ["r²SCAN single point, 11 runs (7 atoms, 256 k-points): 8 to 20 s each on 4 vCPUs (AMD EPYC), summing to 3.3 min.", "r²SCAN single point, 39 runs: from 6 s (14 atoms, 128 k-points) to 24 s (28 atoms, 64 k-points) on 16 vCPUs, summing to 10 min.", "r²SCAN DFPT permittivity and Born charges with their ground state (7 atoms, 196 k-points, further k-points of its own for the field's response): 12 s on 16 vCPUs (AMD EPYC).", "phonopy, phonon spectrum and thermal properties from given force constants (7 atoms): 2 s on 4 vCPUs (AMD EPYC).", "phonopy, phonon density of states from given force constants (7 atoms): 2 s on 4 vCPUs (AMD EPYC).", "phonopy, phonon dispersion from given force constants (7 atoms): 2 s on 4 vCPUs (AMD EPYC).", "Together these used 3.0 vCPU-hours."]}}